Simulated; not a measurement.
{"formula": "Zr4FeIr", "space_group": "I422", "property": "electric field gradients and quadrupole couplings", "method": {"name": "r²SCAN", "program": "dft", "known_error": "These runs use the DFT code's usual PAW data, as the ground state did."}, "notes": ["The gradients are for atoms at rest. Vzz is the tensor's principal value of largest size. A coupling is the size of eQVzz/h, for the isotope's tabulated quadrupole moment Q (Stone, IAEA, INDC(NDS)-0833, 2021).", "Spin–orbit coupling is left out, which can move the gradients at and beside Ir. In our tests it moved some heavy elements' by next to nothing, and Bi's in Bi₂Se₃ by over half.", "The gradients are those of the magnetic state, whose order, uneven filling of the orbitals or slight distortion can give a site a gradient or an asymmetry that the structure's symmetry forbids. Where it makes a site's atoms differ, the largest is given. An NQR line leaves out the hyperfine field of that order, which would split it.", "The remaining notes are on the crystal's structure and ground state.", "r²SCAN puts the magnetic metals Cr, Fe and Co too low in energy beside many of their compounds, so one that has been made can seem unstable, most of all where that element is among its competing phases.", "r²SCAN can give a metal moments that are too large, or that the real one lacks, and can choose the wrong order."], "caution": "Some of these results are doubtful; see the notes after them.", "values": {"sites": {"Zr": {"Vzz_1e21_V_per_m2": 9.1, "asymmetry": 0.95, "isotope": "91Zr", "quadrupole_coupling_size_MHz": 38.7, "highest_NQR_line_MHz": 10.3}, "Fe": {"Vzz_1e21_V_per_m2": -4.63, "asymmetry": 0.0}, "Ir": {"Vzz_1e21_V_per_m2": -17.9, "asymmetry": 0.0, "Vzz_axis": "along c (towards a neighbouring Fe)", "isotope": "191Ir", "quadrupole_coupling_size_MHz": 354, "highest_NQR_line_MHz": 177}}}, "structure": {"cell": {"a": 6.419, "c": 5.771}, "sites": [["Zr", "8j", 0.1772, 0.6772, 0.25], ["Fe", "2a", 0, 0, 0], ["Ir", "2b", 0, 0, 0.5]], "relaxed_in": "r²SCAN", "starting_structure": "a calculated one, made by putting other elements into a structure from the Materials Project or the Crystallography Open Database and relaxing it with the learned potential PET-OMat"}, "ground_state": {"method": "r²SCAN", "program": "dft", "energy_above_hull_meV_per_atom": 75, "magnetic_order": "antiferromagnetic"}, "notes_on_the_results": {"notes": ["By Löwdin's projections in the DFT code, Ir's d orbitals hold 7.97 electrons, and dxy + dx²−y² − (dxz + dyz)/2 − dz² is +0.01, with z along the axis of Vzz. These counts move charge from anions to cations, so they compare only between sites with like neighbours, and to about 0.03 electron. A positive imbalance makes Vzz more positive, but uneven p orbitals, which aren't counted, often outweigh it.", "The gradient at Ir is less sure than the known error says.", "At Zr and Fe, a coarser mesh of k-points may change the gradient by up to a quarter, or by 0.04 × 10²¹ V/m² where it is small.", "Where the asymmetry is near 1, Vzz's sign and axis say little."]}, "run_times": {"this_property": ["r²SCAN single point with electric field gradients (12 atoms, 784 k-points, spin-polarised): 5.5 min on 4 vCPUs (Intel Xeon).", "r²SCAN single point with electric field gradients on a coarser k-mesh as a check (12 atoms, 360 k-points, spin-polarised): 5.7 min on 4 vCPUs (Intel Xeon).", "r²SCAN single point (12 atoms, 360 k-points, spin-polarised): 68 s on 16 vCPUs (AMD EPYC).", "Together these used 63 vCPU-minutes."]}}